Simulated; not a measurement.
{"formula": "Mg4Ta3NbN8", "space_group": "R-3m", "property": "Bader charges", "method": {"name": "r²SCAN, with Bader's analysis of the density", "program": "our DFT code", "known_error": "In our tests on over 100 crystals, our DFT code's and VASP's mean charges of an element differed by 0.01 e in the median, and by about 0.3 e at most, in perchlorates, where our DFT code's match a calculation with all the electrons."}, "notes": ["A Bader charge is not an oxidation state: in a salt it's usually smaller, and in an alloy it also counts how the atoms share the space.", "Our own script averages the atoms' charges, and gives any maximum of the density on a bond between two like atoms of a non-metal or metalloid to those atoms.", "Electrons between the atoms, as in an electride, count as an atom's unless the density has a maximum there.", "The values leave out spin–orbit coupling."], "structure": {"cell": {"a": 6.095, "c": 15.497}, "sites": [["Mg", "3a", 0, 0, 0], ["Mg", "9e", 0.5, 0, 0], ["Ta", "9d", 0.5, 0, 0.5], ["Nb", "3b", 0, 0, 0.5], ["N", "6c", 0, 0, 0.2472], ["N", "18h", 0.1648, 0.8352, 0.0853]], "relaxed_in": "r²SCAN", "starting_structure": "a calculated one from the Alexandria database"}, "values": {"mean_charges_e": {"Mg": 1.73, "Ta": 2.28, "Nb": 2.03, "N": -1.97}, "mean_basin_volumes_Å3": {"Mg": 4.6, "Ta": 10.3, "Nb": 10.6, "N": 13.3}}, "ground_state": {"method": "r²SCAN", "program": "our DFT code", "energy_above_hull_meV_per_atom": 99, "magnetic_order": "none"}, "run_times": {"this_property": ["Our DFT code, r²SCAN single point with Bader charges (16 atoms, 11×11×11 k-mesh): 13 s on 16 vCPUs (AMD EPYC)."]}}